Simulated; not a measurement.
{"formula": "CaYAg4", "space_group": "Cmmm", "property": "Bader charges", "method": {"name": "r²SCAN, with Bader's analysis of the density", "program": "our DFT code", "known_error": "In our tests on over 100 crystals, our DFT code's and VASP's mean charges of an element differed by 0.01 e in the median, and by about 0.3 e at most, in perchlorates, where our DFT code's match a calculation with all the electrons."}, "notes": ["Sites are numbered by element in the order of the structure's list, and are given only where an element's atoms differ by 0.05 e or more.", "A Bader charge is not an oxidation state: in a salt it's usually smaller, and in an alloy it also counts how the atoms share the space.", "Our own script averages the atoms' charges, and gives any maximum of the density on a bond between two like atoms of a non-metal or metalloid to those atoms.", "Electrons between the atoms, as in an electride, count as an atom's unless the density has a maximum there."], "values": {"mean_charges_e": {"Ca": 1.35, "Y": 1.64, "Ag": -0.75}, "charges_of_unlike_sites_e": {"Ag1": -0.72, "Ag2": -0.78}, "mean_basin_volumes_Å3": {"Ca": 13.3, "Y": 16.3, "Ag": 24.7}}, "structure": {"cell": {"a": 5.247, "b": 9.339, "c": 5.249}, "sites": [["Ca", "2a", 0, 0, 0], ["Y", "2c", 0.5, 0, 0.5], ["Ag", "4i", 0, 0.327, 0], ["Ag", "4j", 0, 0.1737, 0.5]], "relaxed_in": "r²SCAN", "starting_structure": "a calculated one from the Alexandria database"}, "ground_state": {"method": "r²SCAN", "program": "our DFT code", "energy_above_hull_meV_per_atom": 41, "magnetic_order": "none"}, "run_times": {"this_property": ["Our DFT code, r²SCAN single point with Bader charges (6 atoms, 672 k-points): 21 s on 4 vCPUs (AMD EPYC)."]}}